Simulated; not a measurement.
{"formula": "Li2PbGeS4", "space_group": "I-42m", "property": "relaxed structure and ground state", "method": {"name": "PBE0", "program": "dft", "in_general": "The crystal is relaxed with density functional theory in a plane-wave PAW code, using PBE0, a hybrid functional with a quarter of exact exchange, with spin. DFT starts from a learned potential's guess (PET-MAD or PET-OMat) where that lies near the starting structure, and from the starting structure too where the guess goes far. A few collinear magnetic orders are tried wherever a moment survives, and the relaxation keeps the starting symmetry unless such an order lowers it. All this is at 0 K, for perfectly ordered crystals, without zero-point energy, spin–orbit coupling, a Hubbard U or long-range dispersion forces. Here r²SCAN relaxes each crystal first and searches its magnetic orders. PBE0 then relaxes it again on a coarser k-mesh, and its energy is corrected to the usual mesh by the change that r²SCAN shows between the two. In HSE06, where we tested it, that leaves an error of about 2 meV per atom in an insulator, and up to 20 in a metal. Where both functionals give a crystal no moments and a gap of over 0.15 eV, and r²SCAN shows that the coarser mesh displaces its structure, that is corrected in the same way.", "caveats": ["Spin–orbit coupling, which is left out, may narrow this gap. In our tests on 186 insulators with lead, pooled over methods from PBE and r²SCAN to hybrids and G₀W₀, it took 0.3 eV off the gap in the median, and up to 1.4."]}, "structure": {"cell": {"a": 6.512, "c": 7.849}, "sites": [["Li", "4d", 0, 0.5, 0.25], ["Pb", "2a", 0, 0, 0], ["Ge", "2b", 0, 0, 0.5], ["S", "8i", 0.1965, 0.1965, 0.338]], "relaxed_in": "PBE0", "starting_structure": "a measured one from the Crystallography Open Database", "before_relaxation": {"space_group": "I-42m", "cell": {"a": 6.522, "c": 7.76}, "sites": [["Li", "4d", 0, 0.5, 0.25], ["Pb", "2a", 0, 0, 0], ["Ge", "2b", 0, 0, 0.5], ["S", "8i", 0.197, 0.197, 0.3376]]}}, "values": {"volume_Å3_per_atom": 20.8, "density_g_per_cm3": 4.21, "formation_energy_eV_per_atom": -0.912, "band_gap_eV": 3.72, "least_direct_gap_eV": 3.76, "magnetic_order": "none"}, "measured": ["Measured at an unlisted temperature: a = 6.522 Å and c = 7.760 Å (Aitken et al., Chemistry of Materials, 2001; COD 4002652). The relaxed volume is 0.8% larger. In the measured cell, the relaxed fractional coordinates put every atom within 0.01 Å of its measured place."], "notes_on_the_results": {"notes": ["Relaxed Li₂PbGeS₄: space group I-42m, 8 atoms in the primitive cell, 20.80 Å³ per atom, 4.21 g/cm³", "Neighbours: Li has 4 S at 2.45 Å [LiS₄, with angles of 95 and 147°]. Pb has 8 S (4 at 3.07 and 4 at 3.21 Å) [PbS₈ triangular dodecahedron]. Ge has 4 S at 2.21 Å [GeS₄ tetrahedron]. S has 1 Ge at 2.21 Å, 2 Li at 2.45 Å and 2 Pb at 3.07 and 3.21 Å. The shortest Li–Pb distance is 3.80 Å, Li–Ge 3.80 Å, Li–Li 3.92 Å and Pb–Ge 3.92 Å.", "Formation energy: −0.912 eV per atom, from bcc Li (space group Im-3m), fcc Pb (space group Fm-3m), Ge (space group Fd-3m) and orthorhombic S₈ (space group Fddd).", "Magnetism: no moments.", "r²SCAN had relaxed the crystal to 20.93 Å³ per atom.", "Band gap (PBE0): 3.72 eV, indirect, from the zone-boundary point k = (0.5, 0, 0.5) to a point near k = (0.69, 0, 0.17). The least direct gap is 3.76 eV, at a point near k = (0.69, 0, 0.17). Spin–orbit coupling, which is left out, may narrow this gap. In our tests on 186 insulators with lead, pooled over methods from PBE and r²SCAN to hybrids and G₀W₀, it took 0.3 eV off the gap in the median, and up to 1.4. On this structure r²SCAN's gap is 2.66 eV, from the zone-boundary point k = (0.5, 0, 0.5) to a point near k = (0.29, 0.29, 0.56), and its least direct gap is 2.71 eV. Here k is in the reciprocal axes of the conventional cell."]}, "run_times": {"this_calculation": ["The learned potential PET-MAD, first guess at the structure, which DFT may not use (8 atoms): 10 s on 4 vCPUs (Intel Xeon).", "r²SCAN single point, 3 runs (8 atoms): from 4 s (3×3×3 k-mesh) to 11 s (75 k-points, spin-polarised) on 4 vCPUs, summing to 24 s.", "r²SCAN relaxation, 2 runs (8 atoms): 17 s (6×6×6 k-mesh, 3 steps) and 19 s (75 k-points, 7 steps) on 4 vCPUs (AMD EPYC).", "PBE0 relaxation (8 atoms, 3×3×3 k-mesh, 4 steps): 37 s on 16 vCPUs (AMD EPYC).", "r²SCAN single point with band energies, 4 runs (8 atoms, 75 k-points): from 5 s (bands at 11 k-points) to 14 s (bands at 38 k-points) on 4 vCPUs (Intel Xeon), summing to 41 s.", "PBE0 single point with band energies (8 atoms, 75 k-points, bands at 6 k-points): 41 s on 16 vCPUs (AMD EPYC).", "Together these used 28 vCPU-minutes."]}}